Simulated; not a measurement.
{"formula": "AgNiF6", "space_group": "R-3", "property": "electric field gradients and quadrupole couplings", "method": {"name": "r²SCAN+U (U = 2.4 eV on Ni)", "program": "our DFT code", "known_error": "In our tests on 74 crystals, none a known magnet or with a U, 83 quadrupole couplings lay typically 10% from the measured ones, but small ones can be far off, and in four salts with nearly degenerate d orbitals Fe's Mössbauer splittings were mostly 1.6 to 3 times too large."}, "notes": ["The gradients are for atoms at rest. Vzz is the tensor's principal value of largest size. A coupling is the size of eQVzz/h, for the isotope's tabulated quadrupole moment Q (Stone, IAEA, INDC(NDS)-0833, 2021).", "The gradient at Ni is less sure than the known error says. In our repeats of gradients over 0.3 × 10²¹ V/m² that passed our other checks, our DFT code's and VASP's sizes differed by over a quarter at 17 of 48 sites of Ni and 12 of 44 of Ir, against 4% of all others.", "The remaining notes are on the crystal's structure and ground state.", "r²SCAN+U can choose the wrong magnetic order, or give one to a crystal that really has none."], "caution": "The crystal's structure or ground state is in some doubt; see the notes after the results.", "values": {"sites": {"Ag": {"Vzz_1e21_V_per_m2": -1.09, "asymmetry": 0.0}, "Ni": {"Vzz_1e21_V_per_m2": -0.79, "asymmetry": 0.0, "Vzz_axis": "along c", "isotope": "61Ni", "quadrupole_coupling_size_MHz": 3.09, "highest_NQR_line_MHz": 1.54}, "F": {"Vzz_1e21_V_per_m2": 22.4, "asymmetry": 0.36}}}, "structure": {"cell": {"a": 4.978, "c": 13.707}, "sites": [["Ag", "3a", 0, 0, 0], ["Ni", "3b", 0, 0, 0.5], ["F", "18f", 0.0247, 0.3693, 0.2453]], "relaxed_in": "r²SCAN+U (U = 2.4 eV on Ni)", "starting_structure": "a calculated one from the Alexandria database"}, "ground_state": {"method": "r²SCAN+U", "program": "our DFT code", "energy_above_hull_meV_per_atom": 26, "magnetic_order": "ferrimagnetic", "kind_of_order_is_decided_in_this_method": false}, "notes_on_the_results": {"notes": ["By Löwdin's projections, Ni's d orbitals hold 8.04 electrons, and dxy + dx²−y² − (dxz + dyz)/2 − dz² is +0.01, with z along the axis of Vzz. These counts move charge from anions to cations, so they compare only between sites with like neighbours, and to about 0.03 electron. A positive imbalance makes Vzz more positive, but uneven p orbitals, which aren't counted, often outweigh it.", "The gradients are those of the magnetic state, whose order, uneven filling of the orbitals or slight distortion can give a site a gradient or an asymmetry that the structure's symmetry forbids. Where it makes a site's atoms differ, the largest is given. Vzz runs from −0.79 to −0.61 at Ni and from +21.5 to +22.4 at F. An NQR line leaves out the hyperfine field of that order, which would split it.", "The remaining notes are on the crystal's structure and ground state.", "The magnetic order is undecided, since the states that were compared may fill their orbitals differently.", "In its magnetic order, a distortion shifts atoms by up to 0.06 Å, which is averaged out in the structure that is given.", "The electrons with a U may settle in several states, and this is the lowest that a search found in this cell.", "The crystal has moments on Ag, which has no U, and in our tests on such compounds the gap in r²SCAN+U was typically a third of HSE06's."]}, "run_times": {"this_property": ["Our DFT code, r²SCAN+U single point with electric field gradients (32 atoms, 112 k-points, spin-polarised): 2.5 min on 16 vCPUs (AMD EPYC).", "Our DFT code, r²SCAN+U single point (32 atoms, 112 k-points, spin-polarised): 2.3 min on 16 vCPUs (AMD EPYC).", "Together these used 77 vCPU-minutes."]}}